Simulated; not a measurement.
{"formula": "SrYPd2In4", "space_group": "Amm2", "property": "orbital make-up of the electronic states", "method": {"name": "r²SCAN, with Löwdin's projections of the states", "program": "our DFT code", "known_error": "In our tests on 61 crystals, our DFT code and VASP agreed within 0.05 eV on a centre and 1 point on a share nine times in ten, but another choice of orbitals often changes a share by 10 to 60% of itself, and typically moves a centre by 0.1 eV, or by 0.3 for an early metal's d and 0.7 for a metal's p."}, "notes": ["Our DFT code projects the states on free atoms' orbitals, made orthogonal by Löwdin's method, and our own script averages over energy, so counts and shares are approximate.", "A shell's centre is the mean energy of the middle 80% of its filled states, over all its element's atoms, and its marks are the means around their 10% and 90% points. Its count includes its share of the bonds, so a formally empty shell has one too.", "Energies are from the Fermi level, and states are counted down to −12 eV, or −17 for Y 4d, In 5s and In 5p. A shell may have gaps between its marks, so its centre is a mean and needn't be a level. Weight in a distant band can pull a mark far out, and the centre too.", "Densities of states are of both spins, and are converged to about 5%, except beside narrow peaks and in dips. Those at the Fermi level are averaged over about 0.1 eV, so beside a steep edge they take in its tail.", "The rest of the states lies in shells that aren't named, such as most elements' outer s, or in no orbital, as between the atoms. Most metals' empty p shells aren't projected on, so their neighbours' counts and shares take in part of that weight.", "The empty d shell of Sr is projected on for the shares, and not for the counts.", "The d shells of Sr and Y are wide enough to take in part of the neighbours' states, so their weight in the filled states and at the Fermi level can be too high.", "These states are calculated without spin–orbit coupling, which would split In 5p."], "structure": {"cell": {"a": 7.702, "b": 4.523, "c": 10.648}, "sites": [["Sr", "2a", 0, 0, 0], ["Y", "2b", 0.5, 0, 0.1385], ["Pd", "2a", 0, 0, 0.2821], ["Pd", "2b", 0.5, 0, 0.8564], ["In", "4c", 0.203, 0, 0.7113], ["In", "4c", 0.3066, 0, 0.4245]], "relaxed_in": "r²SCAN", "starting_structure": "a calculated one from the Open Quantum Materials Database"}, "values": {"filled_shells": {"Y 4d": {"electrons_per_atom": 1.9, "centre_eV": -2.29, "lower_mark_eV": -6.1, "upper_mark_eV": -0.3}, "Pd 4d": {"electrons_per_atom": 9.4, "centre_eV": -3.29, "lower_mark_eV": -4.3, "upper_mark_eV": -2.2}, "In 5s": {"electrons_per_atom": 1.2, "centre_eV": -5.82, "lower_mark_eV": -8.0, "upper_mark_eV": -1.7}, "In 5p": {"electrons_per_atom": 2.3, "centre_eV": -2.64, "lower_mark_eV": -6.3, "upper_mark_eV": -0.5}}, "states_at_the_fermi_level_per_eV_per_atom": 0.49, "mean_states_per_eV_per_atom_in_ranges_from_the_fermi_level": {"−1.5 to 0 eV": 0.48, "−0.3 to 0 eV": 0.44, "0 to 0.3 eV": 0.46, "0 to 1.5 eV": 0.42}, "shares_at_the_fermi_level_percent": {"In 5p": 45, "Y 4d": 22, "Sr 4d": 11, "Pd 4d": 8, "In 5s": 7, "the rest": 8}, "states_at_the_fermi_level_per_eV_per_atom_of_its_element": {"Sr 4d": 0.41, "Y 4d": 0.85, "Pd 4d": 0.15, "In 5s": 0.067, "In 5p": 0.44}}, "ground_state": {"method": "r²SCAN", "program": "our DFT code", "energy_above_hull_meV_per_atom": 29, "magnetic_order": "none"}, "notes_on_the_results": {"notes": ["Within 1.5 eV of the Fermi level the density of states, per eV and atom and averaged over about 0.1 eV, is highest (0.58) at −1.15 eV. Within 1.5 eV of the Fermi level it is lowest (0.27) at +0.70 eV."]}, "run_times": {"this_property": ["Our DFT code, r²SCAN single point with density of states, 2 runs (8 atoms, 405 k-points, 2,304-point k-mesh for the density of states): 48 to 52 s each on 16 vCPUs (AMD EPYC).", "Of these, the runs added for the analysis of the shells (methods run: r²SCAN) used 13 vCPU-minutes.", "Of these, the runs added for the analysis of the Fermi level (methods run: r²SCAN) used 14 vCPU-minutes.", "A calculation may also rest on runs that weren't added for it."]}}